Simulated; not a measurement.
{"formula": "Ba8HfTi7O24", "space_group": "I4mm", "property": "vacancy", "of": {"defect": "Ti vacancy", "site": ["Ti", "4b", 0, 0.5, 0.3809], "charge": 0}, "method": {"name": "r²SCAN supercell, relaxed in a fixed cell", "program": "dft", "known_error": "In 25 pure metals the vacancy's energy was 0.3 eV from the measured one on average and up to 1.1 eV off, and five vacancies other than O's in compounds with a gap were 0.2 to 1.1 eV too low; no alloy or metallic compound was checked, and of magnetic compounds only two oxides, whose O vacancies were 0.3 and 0.9 eV too high."}, "notes": ["Those differ slightly, which adds to the error of any difference between the runs, and can by itself fail a check.", "It is in a supercell of 80 atoms that repeats every 10.0 Å.", "In the compound the chemical potential of Ti is at most its element's, and wherever it is lower, the vacancy costs less by as much.", "Only the neutral defect was calculated, though in a crystal with a gap a charged one may cost less.", "An element's sites are numbered in the order in which the structure lists them.", "The values leave out spin–orbit coupling.", "The remaining notes are on the crystal's structure and ground state.", "The gap in r²SCAN is typically 20 to 30% too narrow, by our tests."], "caution": "Some of these results are doubtful; see the notes after them.", "structure": {"cell": {"a": 8.004, "c": 16.408}, "sites": [["Ba", "8c", 0.2456, 0.2456, 0], ["Ba", "8c", 0.2483, 0.2483, 0.2525], ["Hf", "2a", 0, 0, 0.6262], ["Ti", "2a", 0, 0, 0.1311], ["Ti", "2a", 0, 0, 0.3797], ["Ti", "2a", 0, 0, 0.877], ["Ti", "4b", 0, 0.5, 0.1319], ["Ti", "4b", 0, 0.5, 0.3809], ["O", "2a", 0, 0, 0.2435], ["O", "2a", 0, 0, 0.4927], ["O", "2a", 0, 0, 0.7496], ["O", "2a", 0, 0, 0.9913], ["O", "4b", 0, 0.5, 0.2432], ["O", "4b", 0, 0.5, 0.4914], ["O", "8d", 0.2488, 0, 0.3715], ["O", "8d", 0.2488, 0, 0.1221], ["O", "8d", 0.2513, 0, 0.8718], ["O", "8d", 0.2582, 0, 0.6202]], "relaxed_in": "r²SCAN", "starting_structure": "an ordered model of a disordered alloy, made by putting other elements into a structure from the Materials Project or the Crystallography Open Database and relaxing it with the learned potential PET-OMat"}, "values": {"formation_energy_with_its_atom_put_in_its_element_eV": 13.26, "the_same_with_no_atom_moved_eV": 17.02, "element_as": "ω-Ti (space group P6/mmm, lower in r²SCAN than its usual form)", "change_of_net_moment_muB": 2.0}, "ground_state": {"method": "r²SCAN", "program": "dft", "energy_above_hull_meV_per_atom": 6, "magnetic_order": "none"}, "notes_on_the_results": {"notes": ["Of the sites that DFT relaxed, the cheapest is Ti5.", "Relaxing moves the nearest atoms: 5 O by between 1.13 Å inwards and 0.26 Å outwards. The distances that shorten by 0.4 Å or more, to under 3.6 Å, are 1 O–O from 2.80 to 1.23 Å and 1 O–O from 3.98 to 3.00 Å.", "The crystal's gap in r²SCAN is 2.25 eV, and the vacancy leaves 2.0 empty states in it, about 0.4 eV above the valence band.", "Many real oxides, nitrides and halides trap a hole on one or two anions beside a cation's vacancy, and a functional without exact exchange tends to spread it. So such a vacancy's empty levels may lie much deeper in the gap, and nothing here shows that it is a shallow acceptor.", "The vacancy is set against the supercell relaxed without it, which lies 0.18 eV under the undistorted crystal. A learned potential (PET-OMat) gave DFT its first guesses. It finds the crystal itself ready to distort, as DFT does, so it didn't look for other minima, and one may be lower. 17 further starting structures for DFT, on three of the sites, had a new bond or two between the vacancy's anions. One of those gave the lowest form. Its lead over the other forms may include the crystal's own gain. Such a starting structure might lower another site too. Also relaxed: Ti1 from a starting structure with bonded anions, 0.03 eV higher (its largest move is O's 0.88 Å and its shortest new contact is O–O at 1.22 Å); Ti5 from a starting structure with bonded anions, 0.10 eV higher (its largest move is O's 1.39 Å and its shortest new contact is O–O at 1.23 Å); Ti5 from a starting structure with bonded anions, 0.19 eV higher (its largest move is O's 1.18 Å and its shortest new contact is O–O at 1.23 Å); Ti1 from a starting structure with bonded anions, 0.28 eV higher; Ti1 from a starting structure with bonded anions, 0.32 eV higher; Ti3 from a starting structure with bonded anions, 0.44 eV higher; Ti3 from a starting structure with bonded anions, 0.56 eV higher; Ti3 from a starting structure with bonded anions, 0.63 eV higher; Ti5 from its first guess, 0.97 eV higher; Ti1 from its first guess, 1.24 eV higher; Ti3 from its first guess, 1.33 eV higher; Ti2, 1.35 eV higher; and 8 more."]}, "run_times": {"this_property": ["The learned potential PET-OMat, relaxations of a supercell with a vacancy (79 atoms, 5 defect positions): 37 s on 16 vCPUs (Intel Xeon).", "r²SCAN relaxation in a fixed cell, 45 runs (8 k-points): from 34 s (79 atoms, 5 steps) to 4.9 min (79 atoms, spin-polarised, 18 steps) on 16 vCPUs (AMD EPYC), summing to 83 min.", "r²SCAN single point, 66 runs: from 22 s (79 atoms, 8 k-points) to 4.0 min (79 atoms, 8 k-points, spin-polarised) on 16 vCPUs (AMD EPYC), summing to 69 min.", "r²SCAN single point, 2 runs (40 atoms): 27 s (16 k-points) and 32 s (32 k-points) on 4 vCPUs (AMD EPYC).", "r²SCAN single point, 7 runs (79 atoms, 8 k-points, spin-polarised): 2.3 to 5.4 min each on 16 vCPUs (AMD EPYC), summing to 22 min.", "Together these used 47 vCPU-hours.", "Its runs, timed or not, include those on the perfect crystal, but not any shared ones behind its element's energy."]}}